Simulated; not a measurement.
{"formula": "Gd2V2O7", "space_group": "C2", "property": "magnetic ground state among collinear orders", "method": {"name": "r²SCAN+U (U = 1 eV on V)", "program": "dft", "known_error": "On oxides and halides with a U in our tests, it told rightly whether a magnet has a net moment or is an antiferromagnet in 158 of 184, missed measured ordered moments by 0.3 μB on average, and gave an order to 10 of 11 that really have none. Its competing phases and elements may have used one too. Put on one zero, their energies agreed within 0.13 meV per atom in nine of ten, but about one magnetic run in fifty ended in another state."}, "notes": ["The moments are spins alone, and a site's is that within a sphere whose radius is about 0.4 of its atom's shortest bond.", "A label such as Gd1 counts that element's sites, in the structure's order.", "The crystal's structure is within 0.1 Å of space group C2/m.", "In our tests on oxides, the gap in r²SCAN with a U missed measured ones by 0.5 eV on average, and was about as often too wide as too narrow.", "With a U, an order of the d orbitals can distort a crystal far more than it really does."], "caution": "Some of these results are doubtful; see the notes after them.", "values": {"magnetic_order": "ferrimagnetic", "kind_of_order_is_decided_in_this_method": false, "net_moment_μB_per_formula_unit": 2.0, "magnetisation_T": 0.14, "site_moments_μB": {"Gd1": 6.85, "Gd2": -6.83, "V": 0.77, "O1": -0.1}, "list_of_orders": [{"order": "the ground state's order (spins opposed in none of the V–V pairs at 3.57 Å, none at 4.80 Å, all of the Gd1–Gd2 pairs at 3.62 Å and none of the Gd1–V pairs at 3.52 Å)", "energy_meV_per_magnetic_atom": -1.7}, {"order": "spins opposed in none of the V–V pairs at 3.57 Å, none at 4.80 Å, all of the Gd1–Gd2 pairs at 3.62 Å and all of the Gd1–V pairs at 3.52 Å", "energy_meV_per_magnetic_atom": -1.0}, {"order": "spins opposed in none of the V–V pairs at 3.57 Å, all at 4.80 Å, 2/3 of the Gd1–Gd2 pairs at 3.62 Å and all of the Gd1–V pairs at 3.52 Å", "energy_meV_per_magnetic_atom": -0.8}, {"order": "Gd opposed to V (spins opposed in none of the V–V pairs at 3.57 Å, none at 4.80 Å, none of the Gd1–Gd2 pairs at 3.62 Å and all of the Gd1–V pairs at 3.52 Å)", "energy_meV_per_magnetic_atom": 0.0}, {"order": "parallel spins", "energy_meV_per_magnetic_atom": 0}, {"order": "spins opposed in all of the V–V pairs at 3.57 Å, all at 4.80 Å, all of the Gd1–Gd2 pairs at 3.62 Å and half of the Gd1–V pairs at 3.52 Å", "energy_meV_per_magnetic_atom": 34}]}, "structure": {"cell": {"a": 6.91, "b": 9.417, "c": 5.131, "beta": 101.19}, "sites": [["Gd", "2a", 0, 0, 0], ["Gd", "2a", 0, 0.3843, 0], ["V", "4c", 0.236, 0.6909, 0.4077], ["O", "2b", 0, 0.6897, 0.5], ["O", "4c", 0.0931, 0.1941, 0.2782], ["O", "4c", 0.2339, 0.5359, 0.2084], ["O", "4c", 0.236, 0.8526, 0.2179]], "relaxed_in": "r²SCAN+U (U = 1 eV on V)", "starting_structure": "a calculated one from the Alexandria database"}, "ground_state": {"method": "r²SCAN+U", "program": "dft", "energy_above_hull_meV_per_atom": 114}, "notes_on_the_results": {"notes": ["By their coarse meshes of k-points, the list's energies can be several meV off.", "The crystal's relaxation began in space group C2/m with 11 atoms in the primitive cell, and didn't keep that symmetry.", "Another structure of this formula, one from the Materials Project in space group Fd-3m, lies 53 meV per atom below the crystal.", "The magnetic order is undecided, since the lowest states are too close to rank with confidence. One of them has opposed spins and no net moment, and the values are for another. Gd spins are opposed in all of the Gd1–Gd2 pairs at 3.62 Å and in none of the Gd1–Gd1 pairs at 5.13 Å. The pairs of V spins that O bridges at over 140° are V–O–V at 3.57 Å (179°).", "This is the lowest state found from 20 collinear starts. The list's distances and energies, per Gd or V atom, are from rougher runs with fewer k-points, on the structure relaxed from parallel spins. With the full k-points, and relaxed only where that promised a gain, this state lies 1.7 meV per Gd or V atom below parallel spins. Relaxing this order promised next to no gain, so its structure is the one to which the parallel start relaxed. The gap depends on the order: in r²SCAN+U and on the same k-points, another state, with opposed spins and no net moment, has a gap that is 0.16 eV wider. The list leaves out further states, from −0.1 up.", "The electrons with a U may settle in several states, and this is the lowest that a search found in this cell. The orbitals with a U have less symmetry than the starting structure, and the atoms were free to follow."]}}